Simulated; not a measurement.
{"formula": "Ca2AlO3F", "space_group": "P4/nmm", "property": "electric field gradients and quadrupole couplings", "method": {"name": "r²SCAN", "program": "dft", "known_error": "In our tests on 74 crystals, 83 quadrupole couplings of various elements lay typically 10% from the measured ones, and within 25% four times in five, though small ones can be far off."}, "notes": ["The gradients are for atoms at rest. Vzz is the tensor's principal value of largest size. A coupling is the size of eQVzz/h, for the isotope's tabulated quadrupole moment Q (Stone, IAEA, INDC(NDS)-0833, 2021). A site's number counts its element's sites in the structure's order.", "The remaining notes are on the crystal's structure and ground state.", "The gap in r²SCAN is typically 20 to 30% too narrow, by our tests."], "values": {"sites": {"Ca1": {"Vzz_1e21_V_per_m2": -2.45, "asymmetry": 0.0, "isotope": "43Ca", "quadrupole_coupling_size_MHz": 2.41, "highest_NQR_line_MHz": 0.517}, "Ca2": {"Vzz_1e21_V_per_m2": -3.02, "asymmetry": 0.0, "isotope": "43Ca", "quadrupole_coupling_size_MHz": 2.98, "highest_NQR_line_MHz": 0.639}, "Al": {"Vzz_1e21_V_per_m2": 1.83, "asymmetry": 0.0, "Vzz_axis": "along c (towards a neighbouring O)", "isotope": "27Al", "quadrupole_coupling_size_MHz": 6.49, "highest_NQR_line_MHz": 1.95}, "O1": {"Vzz_1e21_V_per_m2": -0.047, "asymmetry": 0.0, "isotope": "17O", "quadrupole_coupling_size_MHz": 0.029, "highest_NQR_line_MHz": 0.009}, "O2": {"Vzz_1e21_V_per_m2": -3.98, "asymmetry": 0.65, "isotope": "17O", "quadrupole_coupling_size_MHz": 2.47, "highest_NQR_line_MHz": 0.691}, "F": {"Vzz_1e21_V_per_m2": -0.32, "asymmetry": 0.0}}}, "structure": {"origin_choice": 2, "cell": {"a": 3.636, "c": 12.302}, "sites": [["Ca", "2c", 0.25, 0.25, 0.1013], ["Ca", "2c", 0.25, 0.25, 0.3763], ["Al", "2c", 0.25, 0.25, 0.7698], ["O", "2c", 0.25, 0.25, 0.9168], ["O", "4f", 0.75, 0.25, 0.2563], ["F", "2c", 0.25, 0.25, 0.5645]], "relaxed_in": "r²SCAN", "starting_structure": "a calculated one from the Open Quantum Materials Database"}, "ground_state": {"method": "r²SCAN", "program": "dft", "energy_above_hull_meV_per_atom": 23, "magnetic_order": "none"}, "notes_on_the_results": {"notes": ["By Löwdin's projections, Al's p orbital along the axis of Vzz holds 0.43 electrons, and the two across it 0.47 each on average. These counts move charge from anions to cations, so they compare only between sites with like neighbours, and to about 0.03 electron. In our tests an imbalance of under 0.2 electron followed the gradient poorly."]}, "run_times": {"this_property": ["r²SCAN single point with electric field gradients (14 atoms, 256 k-points): 8 s on 4 vCPUs (AMD EPYC).", "r²SCAN single point (14 atoms, 256 k-points): 12 s on 4 vCPUs (AMD EPYC).", "Together these used 80 vCPU-seconds."]}}